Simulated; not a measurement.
{"formula": "Na2Mn2Se3", "space_group": "C2/c", "property": "refractive index and optical absorption", "method": {"name": "r²SCAN by independent particles, moved to HSE06's gap, without excitons, local fields, phonons or spin–orbit coupling", "program": "dft", "known_error": "We have no test on magnets, and in our tests on 54 other crystals with direct gaps over 1.2 eV, it missed the refractive index measured below the gap by 3% on average."}, "notes": ["In a magnet one shift for all transitions is crude, and those within an ion's own shell, which colour many such crystals, are missing.", "The onsets share the error of HSE06's gap. In our tests on eight chalcogenides of divalent manganese, HSE06 missed the measured gap by 0.3 eV on average, and was about 1 eV too narrow in the one oxide.", "The remaining notes are on the crystal's structure and ground state.", "A non-collinear magnetic order, of which none was calculated, may be lower.", "r²SCAN can choose the wrong magnetic order, or give one to a crystal that really has none."], "caution": "The crystal's structure or ground state is in some doubt; see the notes after the results.", "structure": {"cell": {"a": 15.432, "b": 13.788, "c": 7.181, "beta": 117.39}, "sites": [["Na", "4e", 0, 0.068, 0.25], ["Na", "4e", 0, 0.7819, 0.25], ["Na", "8f", 0.1062, 0.416, 0.6443], ["Mn", "8f", 0.1883, 0.2392, 0.2658], ["Mn", "8f", 0.2124, 0.0782, 0.7935], ["Se", "8f", 0.1099, 0.3842, 0.0486], ["Se", "8f", 0.1322, 0.2193, 0.5466], ["Se", "8f", 0.1499, 0.0757, 0.0703]], "relaxed_in": "r²SCAN", "starting_structure": "a calculated one from the Materials Project"}, "values": {"refractive_index_at_long_wavelengths": 2.23, "electronic_permittivity": 4.95, "refractive_index_at_589_nm": 2.37, "refractive_index_at_589_nm_by_polarisation": {"along a": 2.34, "perpendicular to the ab plane": 2.37, "along b": 2.41}, "birefringence_at_long_wavelengths": 0.055, "birefringence_at_589_nm": 0.073, "abbe_number": 10, "onset_of_direct_absorption_at_1_per_μm_eV": 3.09, "onset_above_band_gap_eV": 0.1, "onset_of_direct_absorption_at_10_per_μm_eV": 3.42, "direct_absorption_at_589_nm_per_μm": 0, "efficiency_of_an_ideal_solar_cell_0.5_μm_thick_by_direct_absorption_percent": 3.5}, "ground_state": {"method": "r²SCAN", "program": "dft", "energy_above_hull_meV_per_atom": 0, "magnetic_order": "antiferromagnetic"}, "notes_on_the_results": {"notes": ["Every transition is moved up by 0.61 eV, which makes the least direct gap 2.99 eV, as in HSE06. That is also its band gap.", "The transition across r²SCAN's least direct gap is forbidden or nearly so: its Kane energy 2|p|²/m is under 0.01 eV. The first transition at that point whose mean Kane energy is 1 eV or more lies 0.08 eV higher.", "The polarisations' onsets lie close together: their spread, from where one reaches 1 per μm to where all do, is 0.07 eV.", "Up to 10 eV, the mean ε₂, smoothed by 0.1 eV, has peaks of 5.3 at 4.2 eV and 6.1 at 7.4 eV.", "Sunlight (AM1.5G) offers 1.9 mA/cm² above the band gap of 2.99 eV, of which a film 500 nm thick on a mirror, with no reflection at its front, absorbs 1.4. With only the radiative loss of a perfect absorber with that gap, a film's efficiency would be 3.5%.", "The remaining notes are on the crystal's structure and ground state.", "Without a U, the gap in r²SCAN of a compound with moments on an open d shell can be several times too narrow."]}, "run_times": {"this_property": ["HSE06 single point (56 atoms, 4 k-points, spin-polarised): 84 s on 32 vCPUs (AMD EPYC).", "r²SCAN single point with independent-particle optics (56 atoms, 48 k-points, 711 bands, k·p interpolation between the k-points, spin-polarised): 14 min on 16 vCPUs (AMD EPYC).", "r²SCAN single point with independent-particle optics (56 atoms, 48 k-points, 1 k-point for the optics, 175 empty bands, spin-polarised): 15 min on 16 vCPUs (AMD EPYC).", "Together these used 8.4 vCPU-hours."]}}